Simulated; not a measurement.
{"formula": "ZrRu6P4", "space_group": "P-6m2", "property": "Mössbauer parameters", "of": {"nucleus": "99Ru"}, "method": {"name": "r²SCAN", "program": "dft", "known_error": "In our tests its isomer shifts missed 11 measured ones by 0.06 mm/s on average, of a range of 1.9."}, "notes": ["The parameters are for atoms at rest. Velocities are for the γ ray of 89.4 keV. The coupling is eQVzz, for the excited level's tabulated quadrupole moment Q of +231 mb (Stone, IAEA, INDC(NDS)-0833, 2021). A site's number counts its element's sites in the structure's order.", "The isomer shift is against Ru metal, from the density at the nucleus by a straight line that is fitted to the measured shifts of 11 sites. Four of those are complex ions, which we calculated in salts of our own choice. We haven't compared this nucleus's calculated couplings with measured ones.", "Where the asymmetry is near 1, the signs and Vzz's axis say little."], "structure": {"cell": {"a": 6.841, "c": 3.707}, "sites": [["Zr", "1a", 0, 0, 0], ["Ru", "3j", 0.5336, 0.4664, 0], ["Ru", "3k", 0.1957, 0.8043, 0.5], ["P", "1c", "1/3", "2/3", 0], ["P", "3k", 0.8109, 0.1891, 0.5]], "relaxed_in": "r²SCAN", "starting_structure": "a calculated one, made by putting other elements into a structure from the Materials Project or the Crystallography Open Database and relaxing it with the learned potential PET-OMat"}, "values": {"sites": {"Ru1": {"isomer_shift_mm_per_s": -0.46, "quadrupole_coupling_mm_per_s": -0.6, "Vzz_1e21_V_per_m2": -7.71, "asymmetry": 0.94, "Vzz_axis": "at right angles to c (towards a neighbouring P)"}, "Ru2": {"isomer_shift_mm_per_s": -0.39, "quadrupole_coupling_mm_per_s": -0.39, "Vzz_1e21_V_per_m2": -4.99, "asymmetry": 0.17, "Vzz_axis": "at right angles to c"}}, "mean_isomer_shift_mm_per_s": -0.42}, "ground_state": {"method": "r²SCAN", "program": "dft", "energy_above_hull_meV_per_atom": 12, "magnetic_order": "none"}, "notes_on_the_results": {"notes": ["By Löwdin's projections, Ru1's d orbitals hold 7.41 electrons, and dxy + dx²−y² − (dxz + dyz)/2 − dz² is −0.04, with z along the axis of Vzz; Ru2's d orbitals hold 7.47 electrons, and dxy + dx²−y² − (dxz + dyz)/2 − dz² is +0.02, with z along the axis of Vzz. These counts move charge from anions to cations, so they compare only between sites with like neighbours, and to about 0.03 electron. A positive imbalance makes Vzz more positive, but uneven p orbitals, which aren't counted, often outweigh it."]}, "run_times": {"this_property": ["r²SCAN single point with electric field gradients (11 atoms, 1,700 k-points): 12 s on 16 vCPUs (AMD EPYC).", "r²SCAN single point with electric field gradients (11 atoms, 832 k-points): 23 s on 4 vCPUs (AMD EPYC).", "r²SCAN single point (11 atoms, 832 k-points): 38 s on 4 vCPUs (AMD EPYC).", "Together these used 7.3 vCPU-minutes."]}}